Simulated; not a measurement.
{"formula": "K3TeF7", "space_group": "Cm", "property": "band gap", "method": {"name": "HSE06, without phonons or spin–orbit coupling, but for the values that name the coupling", "program": "dft", "known_error": "In our tests on crystals other than halides to which it gave 4 to 6 eV, HSE06 missed 14 measured band gaps by 0.4 eV on average, nearly always too narrow, and 28 edges of absorption by as much, either way."}, "notes": ["The change that spin–orbit coupling makes to the gap is from HSE06 made self-consistent with it.", "Coordinates of k are in the reciprocal axes of the conventional cell."], "structure": {"cell": {"a": 8.548, "b": 8.496, "c": 6.839, "beta": 124.13}, "sites": [["K", "2a", 0, 0, 0], ["K", "4b", 0.0129, 0.2632, 0.5368], ["Te", "2a", 0.4602, 0, 1.0011], ["F", "2a", 0.1194, 0, 0.7353], ["F", "2a", 0.367, 0, 0.2435], ["F", "2a", 0.6432, 0, 0.9002], ["F", "4b", 0.1448, 0.3443, 0.2479], ["F", "4b", 0.3831, 0.2203, 0.8024]], "relaxed_in": "r²SCAN", "starting_structure": "a calculated one from the Alexandria database"}, "values": {"band_gap_eV": 5.76, "gap_type": "indirect", "valence_top_at": "zone-boundary point k = (0, 1, 0)", "conduction_bottom_at": "zone-boundary point k = (0, 0, 0.5)", "least_direct_gap_eV": 5.9, "least_direct_gap_at": "zone-boundary point k = (0, 0, 0.5)", "band_gap_with_spin_orbit_eV": 5.55, "least_direct_gap_with_spin_orbit_eV": 5.7}, "ground_state": {"method": "r²SCAN", "program": "dft", "energy_above_hull_meV_per_atom": 31, "band_gap_eV": 4.83, "band_gap_with_spin_orbit_eV": 4.63, "magnetic_order": "none"}, "run_times": {"this_property": ["HSE06 single point with band energies, 2 runs (11 atoms): 13 s (16 k-points, bands at 1 k-point) and 16 s (3×3×3 k-mesh, bands at 7 k-points) on 16 vCPUs (Intel Xeon).", "HSE06+SOC single point with band energies (11 atoms, 16 k-points, bands at 1 k-point): 97 s on 16 vCPUs (Intel Xeon).", "Together these used 34 vCPU-minutes."]}}